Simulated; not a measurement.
{"formula": "Ba2SiO4", "space_group": "Pnma", "property": "relaxed structure and ground state", "method": {"name": "vdW-DF-cx", "program": "VASP 6.6.1", "in_general": "The crystal is relaxed with density functional theory in VASP, a plane-wave PAW code, using vdW-DF-cx, a nonlocal van der Waals functional, with spin. DFT starts from a learned potential's guess (PET-MAD or PET-OMat) where that lies near the starting structure, and from the starting structure too where the guess goes far. A few collinear magnetic orders are tried wherever a moment survives, and the relaxation keeps the starting symmetry unless such an order lowers it. All this is at 0 K, for perfectly ordered crystals, without zero-point energy, spin–orbit coupling or a Hubbard U. VASP gives the energies, forces and stresses, and our own optimiser moves the atoms and the cell, with the stress corrected for the finite cutoff."}, "values": {"volume_Å3_per_atom": 15.67, "density_g_per_cm3": 5.55, "formation_energy_eV_per_atom": -3.145, "band_gap_eV": 4.95, "least_direct_gap_eV": 4.95, "magnetic_order": "none"}, "structure": {"cell": {"a": 7.483, "b": 5.759, "c": 10.184}, "sites": [["Ba", "4c", 0.0092, 0.25, 0.1931], ["Ba", "4c", 0.3412, 0.25, 0.9153], ["Si", "4c", 0.272, 0.25, 0.5795], ["O", "4c", 0.1922, 0.25, 0.4273], ["O", "4c", 0.4913, 0.25, 0.5845], ["O", "8d", 0.1914, 0.0157, 0.6506]], "relaxed_in": "vdW-DF-cx", "starting_structure": "a calculated one from the Materials Project", "before_relaxation": {"space_group": "Pnma", "cell": {"a": 7.559, "b": 5.828, "c": 10.284}, "sites": [["Ba", "4c", 0.0081, 0.25, 0.1937], ["Ba", "4c", 0.3398, 0.25, 0.9149], ["Si", "4c", 0.2717, 0.25, 0.5801], ["O", "4c", 0.1927, 0.25, 0.4303], ["O", "4c", 0.4873, 0.25, 0.5839], ["O", "8d", 0.1935, 0.0198, 0.6509]]}}, "notes_on_the_results": {"notes": ["Relaxed Ba₂SiO₄: space group Pnma, 28 atoms in the primitive cell, 15.67 Å³ per atom, 5.55 g/cm³", "Neighbours: Ba1 has 9 O at 2.67 to 3.08 Å. Ba2 has 10 O at 2.62 to 3.22 Å and 1 Si at 3.22 Å [1 more O at 3.55 Å]. Si has 4 O (1 at 1.64, 2 at 1.65 and 1 at 1.66 Å) [SiO₄ tetrahedron, angles 106 to 113°]. O1 has 1 Si at 1.66 Å and 5 Ba at 2.67 to 3.08 Å. O2 has 1 Si at 1.64 Å and 4 Ba (1 at 2.62, 1 at 2.83 and 2 at 3.08 Å). O3 has 1 Si at 1.65 Å and 5 Ba at 2.67 to 3.22 Å. The shortest Ba–Ba distance is 3.77 Å.", "Formation energy: −3.145 eV per atom, from bcc Ba (space group Im-3m), Si (space group Fd-3m) and O₂ molecules.", "Magnetism: no moments survive from a start with parallel spins.", "Band gap (vdW-DF-cx): 4.95 eV, direct, at Γ. The valence bands are as high at a point near k = (0, 0.27, 0), to within 0.01 eV. Here k is in the reciprocal axes of the conventional cell."]}, "run_times": {"this_calculation": ["VASP, vdW-DF-cx single point, 2 runs (28 atoms): 1.8 min (12 k-points, spin-polarised, light settings) and 2.4 min (48 k-points) on 32 vCPUs (Intel Xeon).", "The learned potential PET-OMat, finite-difference Hessian to precondition DFT's relaxation (28 atoms): 14 s on 4 vCPUs (Intel Xeon).", "VASP, vdW-DF-cx relaxation (28 atoms, 12 k-points, 4 steps): 4.0 min on 32 vCPUs (Intel Xeon).", "VASP, vdW-DF-cx single point with band energies (28 atoms, 24 k-points, bands at 69 k-points): 9.3 min on 32 vCPUs (AMD EPYC).", "Together these used 9.4 vCPU-hours."]}}